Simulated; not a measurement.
{"formula": "MgSO4", "space_group": "Cmcm", "property": "point defect", "of": {"defect": "interstitial H"}, "method": {"name": "HSE06 supercell at one k-point, with the atoms held where r²SCAN left them after a search in PBEsol, and corrected for its size", "program": "VASP 6.6.1, with our DFT code for the band gap and the permittivities, and pydefect 0.10.1 for the correction", "known_error": "Hydrogen's levels were 0.09 eV from measured ones on average in eight semiconductors, though in wide gaps it came out deep where a shallow state is also seen."}, "notes": ["Charges from +1 to −1 were calculated, in a supercell of 96 atoms whose images lie 10.4 Å apart. There, at one mean-value k-point, away from Γ, VASP relaxed twelve defect structures with PBEsol, and then, with r²SCAN, the best at each charge that the defect held. A relaxation stops, often at its first step in the second functional, once it is predicted to gain under 4 meV more in the first or 8 meV in the second, and that gain is counted. One that runs out of steps may have up to 50 meV left. The size correction (after Kumagai and Oba) uses a static permittivity of 5.0 to 8.6 by axis.", "Only its likeliest places were calculated, so a lower one may have been missed. Only the nearest neighbours are listed, so longer bonds may be left out.", "The remaining notes are on the crystal's structure and ground state.", "The gap in r²SCAN is typically 20 to 30% too narrow, by our tests."], "caution": "Some of these results are doubtful; see the notes after them.", "structure": {"cell": {"a": 5.184, "b": 7.899, "c": 6.464}, "sites": [["Mg", "4a", 0, 0, 0], ["S", "4c", 0, 0.351, 0.25], ["O", "8f", 0, 0.2493, 0.0621], ["O", "8g", 0.2346, 0.4622, 0.25]], "relaxed_in": "r²SCAN", "starting_structure": "a measured one from the Crystallography Open Database"}, "values": {"host_band_gap_eV": 7.79, "stable_charges": [1, -1], "transition_levels": [{"charges": "+1/-1", "above_valence_band_eV": 4.49, "below_conduction_band_eV": 3.3}]}, "ground_state": {"method": "r²SCAN", "program": "our DFT code", "energy_above_hull_meV_per_atom": 0, "magnetic_order": "none"}, "notes_on_the_results": {"notes": ["VASP then ran HSE06 on four of the defect's structures and on the perfect cell, with the atoms held. Those are the states that were stable in r²SCAN or might become so, and the hybrid hasn't tested any other charge. The valence-band top is the perfect cell's highest level, moved by r²SCAN's step from its k-point to the true top, and the gap of 7.8 eV is HSE06's by our DFT code.", "As the Fermi level rises through the gap, the defect's charge goes from +1 to −1. (+1/−1) lies 4.49 eV above the valence-band top and 3.30 eV below the conduction-band bottom. It takes more than one electron at once (negative U), and there the charge 0 lies 1.07 eV higher.", "Counting from the valence-band top, the study from r²SCAN's energies, in the same gap, has (+1/−1) at 4.38 eV.", "At a charge of +1, it has 2 O at 1.17 to 1.25 Å. At a charge of −1, it has 1 O at 0.97 Å, and one Mg atom has moved 1.1 Å towards it.", "In r²SCAN the lowest state at a charge of −1 came from the proton's own structure, and lies 1.16 eV below the best from the other starting structures.", "HSE06 often makes so wide a gap too narrow, by a few tenths of an eV or, in the widest, by over 2 eV, so levels may lie further from one edge or both than is given, and one just inside the true gap may be missed."]}, "run_times": {"this_property": ["Our DFT code, r²SCAN single point (12 atoms, 72 k-points): 6 s on 4 vCPUs (AMD EPYC).", "Our DFT code, HSE06 single point with band energies (12 atoms, 48 k-points, bands at 1 k-point): 16 s on 16 vCPUs (AMD EPYC).", "Our DFT code, r²SCAN single point with band energies (12 atoms, 180 k-points, bands at 4 k-points): 10 s on 4 vCPUs (AMD EPYC).", "Our DFT code, r²SCAN DFPT Γ-point phonons, permittivity and Born charges with their ground state (12 atoms, 72 k-points, further k-points of its own for the field's response): 17 s on 16 vCPUs (AMD EPYC).", "pydefect, finite-size charge corrections, 16 runs: 2 to 5 s each on 4 vCPUs (Intel Xeon), summing to 48 s.", "Its runs, timed or not, include those on the perfect crystal, and the semilocal search for the defect's structures."]}}